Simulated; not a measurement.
{"formula": "LiFeAs2O7", "space_group": "C2", "property": "spontaneous polarisation and its reversal", "method": {"name": "r²SCAN+U (U = 2.5 eV on Fe), with a search for a non-polar structure from which the Berry phase could be followed, at 0 K", "program": "The DFT code, with our own scripts for that search", "known_error": "The error of these figures isn't known, since our tests against measurement counted no such run."}, "notes": ["Of five far references that were found, DFT was given only the one that a learned potential, PET-OMat, chose after relaxing each itself. No value here is the potential's.", "The remaining notes are on the crystal's structure and ground state.", "In our tests on oxides, the gap in r²SCAN with a U missed measured ones by 0.5 eV on average, and was about as often too wide as too narrow.", "r²SCAN+U can choose the wrong magnetic order, or give one to a crystal that really has none."], "caution": "Some of these results are doubtful; see the notes after them.", "structure": {"cell": {"a": 6.698, "b": 8.316, "c": 4.759, "beta": 104.14}, "sites": [["Li", "2a", 0, 0, 0], ["Fe", "2a", 0, 0.6231, 0], ["As", "4c", 0.2164, 0.2864, 0.4078], ["O", "2b", 0, 0.2065, 0.5], ["O", "4c", 0.1073, 0.8063, 0.2759], ["O", "4c", 0.169, 0.4666, 0.2564], ["O", "4c", 0.251, 0.6429, 0.8251]], "relaxed_in": "r²SCAN+U (U = 2.5 eV on Fe)", "starting_structure": "a calculated one from the Materials Project"}, "values": {"spontaneous_polarisation_μC_per_cm2": null, "switching_barrier_upper_bound_meV_per_atom": null, "polar_well_depth_upper_bound_meV_per_atom": null, "ideal_switching_field_upper_bound_MV_per_cm": null}, "ground_state": {"method": "r²SCAN+U", "program": "dft", "energy_above_hull_meV_per_atom": 0, "magnetic_order": "antiferromagnetic"}, "notes_on_the_results": {"notes": ["No polarisation or barrier is given. The reference is a non-polar structure halfway to the reversed crystal, but the electrons' state and its Berry phase couldn't be followed smoothly to it. Each atom is taken straight to a nearby place of its kind in the reversed copy, so routes on which a group turns far, and most on which layers slide, aren't tried.", "Relaxed with its symmetry held, the reference has space group C2/m, and came out 513 meV per atom above the crystal.", "With its own axes and origin, it has a = 7.212 Å, b = 6.177 Å, c = 5.175 Å and beta = 97.83°, with Li at 2a (0, 0, 0), Fe at 2b (0, 0.5, 0), As at 4f (0.25, 0.25, 0.5), O at 2c (0, 0, 0.5), O at 4i (0.3466, 0, 0.3726) and O at 8j (0.1486, 0.2839, 0.1854).", "The reference lies so high that it says little of how firmly the crystal is polar, and no depth is given for the polar well.", "The search went on to far references, which take a large shear, or a shift of over 1.2 Å for some atom or 0.56 Å as a root mean square. Their paths' values are printed only for comparison, since a real crystal may well not switch by so long a route.", "A far one, in space group P-1, lies 451 meV per atom above the crystal. Its unrelaxed path's barrier is 510 meV per atom, and it carries 119 μC/cm²."]}, "run_times": {"this_property": ["r²SCAN+U relaxation, 5 runs (22 atoms, spin-polarised): from 18 s (50 k-points, 4 steps) to 28 s (40 k-points, 14 steps) on 16 vCPUs (AMD EPYC), summing to 1.9 min.", "r²SCAN+U single point with band energies, 4 runs (22 atoms, spin-polarised): from 21 s (180 k-points, bands at 27 k-points) to 44 s (192 k-points, bands at 186 k-points) on 16 vCPUs (AMD EPYC), summing to 2.1 min.", "r²SCAN+U single point with Berry-phase polarisation, 23 runs (22 atoms, 108 k-points, spin-polarised): 66 s to 2.4 min each on 16 vCPUs, summing to 38 min.", "The learned potential PET-OMat, screening of polarisation-switching paths (22 atoms, 5 paths): 46 s on 4 vCPUs (AMD EPYC).", "r²SCAN+U single point (22 atoms, 192 k-points, spin-polarised): 23 s on 16 vCPUs (AMD EPYC).", "Together these used 11 vCPU-hours."]}}